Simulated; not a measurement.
{"formula": "Sc8CSe3S3", "space_group": "R-3m", "property": "electric field gradients and quadrupole couplings", "method": {"name": "r²SCAN", "program": "dft", "known_error": "In our tests on 74 crystals, 83 quadrupole couplings of various elements lay typically 10% from the measured ones, and within 25% four times in five, though small ones can be far off."}, "notes": ["The gradients are for atoms at rest. Vzz is the tensor's principal value of largest size. A coupling is the size of eQVzz/h, for the isotope's tabulated quadrupole moment Q (Stone, IAEA, INDC(NDS)-0833, 2021). A site's number counts its element's sites in the structure's order."], "caution": "Some of these results are doubtful; see the notes after them.", "values": {"sites": {"Sc1": {"Vzz_1e21_V_per_m2": 0.47, "asymmetry": 0.0, "Vzz_axis": "along c", "isotope": "45Sc", "quadrupole_coupling_size_MHz": 2.51, "highest_NQR_line_MHz": 0.538}, "Sc2": {"Vzz_1e21_V_per_m2": -1.88, "asymmetry": 0.02, "Vzz_axis": "towards a neighbouring C", "isotope": "45Sc", "quadrupole_coupling_size_MHz": 9.98, "highest_NQR_line_MHz": 2.14}, "C": {"Vzz_1e21_V_per_m2": -0.01}, "Se": {"Vzz_1e21_V_per_m2": 2.76, "asymmetry": 0.27}, "S": {"Vzz_1e21_V_per_m2": 0.78, "asymmetry": 0.61, "isotope": "33S", "quadrupole_coupling_size_MHz": 1.3, "highest_NQR_line_MHz": 0.69}}}, "structure": {"cell": {"a": 7.37, "c": 18.558}, "sites": [["Sc", "6c", 0, 0, 0.2596], ["Sc", "18h", 0.1503, 0.8497, 0.0695], ["C", "3a", 0, 0, 0], ["Se", "9d", 0.5, 0, 0.5], ["S", "9e", 0.5, 0, 0]], "relaxed_in": "r²SCAN", "starting_structure": "a calculated one from the Alexandria database"}, "ground_state": {"method": "r²SCAN", "program": "dft", "energy_above_hull_meV_per_atom": 38, "magnetic_order": "none"}, "notes_on_the_results": {"notes": ["At C, Se and S, a coarser mesh of k-points may change the gradient by up to a quarter, or by 0.04 × 10²¹ V/m² where it is small.", "At C the asymmetry comes out as 0.00. Only Vzz is given as a value, and it shows only that the gradient is near zero, since in a metal so small a one may be mostly the k-mesh's noise."]}, "run_times": {"this_property": ["r²SCAN single point with electric field gradients, 2 runs (15 atoms): 10 s (7×7×7 k-mesh) and 18 s (9×9×9 k-mesh) on 16 vCPUs (AMD EPYC)."]}}